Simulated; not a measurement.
{"formula": "BaLa2WO7", "space_group": "P2_1/c", "property": "band gap under pressure", "method": {"name": "r²SCAN, from cells of slightly less and more volume with the shape and atoms relaxed, at 0 K", "program": "dft", "known_error": "In our tests of r²SCAN on nine mostly stiff crystals without moments, the gap's dE/d ln V was on average 1.0 eV from the measured one and its dE/dP 7 meV per GPa, though a soft crystal's error per GPa can be many times that."}, "notes": ["The slopes leave out spin–orbit coupling, which can change them.", "The remaining notes are on the crystal's structure and ground state.", "In a wide-gap oxide of Ti, V, Nb, Ta, Mo or W, the gap in r²SCAN is typically 0 to 15% below the measured edge of absorption, by our tests."], "values": {"gap_slope_with_pressure_meV_per_GPa": -22.1, "gap_slope_with_log_volume_eV": 2.26, "least_direct_gap_slope_with_log_volume_eV": 2.44, "hydrostatic_bulk_modulus_GPa": 102}, "structure": {"cell": {"a": 8.906, "b": 5.84, "c": 12.882, "beta": 105.07}, "sites": [["Ba", "4e", 0.0177, 0.0173, 0.3654], ["La", "4e", 0.3042, 0.5127, 0.4162], ["La", "4e", 0.4332, 0.0176, 0.6319], ["W", "4e", 0.2182, 0.0264, 0.1616], ["O", "4e", 0.0045, 0.0262, 0.1572], ["O", "4e", 0.1932, 0.2383, 0.0418], ["O", "4e", 0.2051, 0.7306, 0.5692], ["O", "4e", 0.2423, 0.1891, 0.7479], ["O", "4e", 0.2649, 0.6458, 0.7927], ["O", "4e", 0.4425, 0.047, 0.1784], ["O", "4e", 0.4948, 0.2381, 0.4901]], "relaxed_in": "r²SCAN", "starting_structure": "a calculated one from the Materials Project"}, "ground_state": {"method": "r²SCAN", "program": "dft", "energy_above_hull_meV_per_atom": 0, "band_gap_eV": 3.43, "band_gap_with_spin_orbit_eV": 3.39, "magnetic_order": "none"}, "notes_on_the_results": {"notes": ["With 2% less and more volume (steps of 0.02 in ln V), and the shape and atoms relaxed, the pressure changes by +2.18 and −1.90 GPa, which is a bulk modulus of 102 GPa. Each 1% of volume changes a by 0.47%, b by 0.30% and c by 0.20%, and the angles too.", "The r²SCAN gap changes by −45 meV when squeezed and by +45 meV when stretched, so dE/d ln V is 2.26 eV and dE/dP is −22.1 meV per GPa.", "The least direct gap changes by −51 meV when squeezed and by +47 meV when stretched, so its dE/d ln V is 2.44 eV and its dE/dP is −23.9 meV per GPa."]}, "run_times": {"this_property": ["r²SCAN relaxation in a fixed cell, 7 runs (44 atoms, 72 k-points): from 58 s (4 steps) to 2.5 min (6 steps) on 16 vCPUs (Intel Xeon), summing to 11 min.", "r²SCAN single point with band energies, 3 runs (44 atoms, 18 k-points, bands at 35 k-points): 20 to 43 s each on 16 vCPUs, summing to 93 s.", "Together these used 3.4 vCPU-hours."]}}